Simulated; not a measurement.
{"formula": "MgI2", "space_group": "P-3m1", "property": "band gap", "method": {"name": "HSE06, without phonons or spin–orbit coupling, but for the values that name the coupling", "program": "dft", "known_error": "In our tests on ten ionic halides to which it gave 4 to 6 eV, HSE06 was 1.1 to 2.6 eV narrower than the measured band gap."}, "notes": ["HSE06's band edges were sought on its k-mesh, at points where the ground state's bands lie at or near their edges, and where its own levels pointed to a narrower gap. So a place that symmetry doesn't fix is usually taken from those bands, and is only rough.", "The change that spin–orbit coupling makes to the gap is from HSE06 made self-consistent with it.", "Coordinates of k are in the reciprocal axes of the conventional cell."], "values": {"band_gap_eV": 4.46, "gap_type": "indirect", "valence_top_at": "Γ", "conduction_bottom_at": "near k = (0, 0.47, 0.33)", "least_direct_gap_eV": 4.74, "least_direct_gap_at": "Γ", "band_gap_with_spin_orbit_eV": 4.09, "least_direct_gap_with_spin_orbit_eV": 4.37}, "structure": {"cell": {"a": 4.154, "c": 6.881}, "sites": [["Mg", "1a", 0, 0, 0], ["I", "2d", "1/3", "2/3", 0.2425]], "relaxed_in": "r²SCAN+rVV10", "starting_structure": "a measured one from the Crystallography Open Database"}, "ground_state": {"method": "r²SCAN+rVV10", "program": "dft", "energy_above_hull_meV_per_atom": 0, "band_gap_eV": 4.08, "band_gap_with_spin_orbit_eV": 3.75, "magnetic_order": "none"}, "run_times": {"this_property": ["HSE06 single point with band energies, 2 runs (3 atoms): 11 s (48 k-points, bands at 2 k-points) and 13 s (75 k-points, bands at 7 k-points) on 16 vCPUs (AMD EPYC).", "HSE06+SOC single point with band energies (3 atoms, 48 k-points, bands at 2 k-points): 34 s on 16 vCPUs (AMD EPYC).", "Together these used 15 vCPU-minutes."]}}